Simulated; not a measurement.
{"formula": "ScTaAg", "space_group": "P4/nmm", "property": "plasma frequency and Fermi velocity", "method": {"name": "r²SCAN", "program": "The DFT code and BoltzTraP2 26.3.1", "known_error": "In our tests on 28 metals, its plasma frequencies missed the measured ones by 13% in the median and were mostly too high, most of all in the magnets Fe and FeSn, at 1.7 and 2.6 times the measured."}, "notes": ["BoltzTraP2 interpolated the bands from 168 irreducible k-points. The sums over the Fermi surface are at 300 K, without spin–orbit coupling. The plasma frequency is Drude's, unscreened. All electrons are taken to have one mean free path λ, which isn't calculated. Correlations that make electrons heavier are left out."], "values": {"plasma_frequency_eV": 3.58, "rms_fermi_velocity_1e5_m_per_s": 4.24, "resistivity_times_mean_free_path_1e-16_ohm_m2": 18.5, "lowest_plasma_frequency_eV": 3.49, "highest_plasma_frequency_eV": 3.62, "resistivity_times_mean_free_path_along_best_axis_1e-16_ohm_m2": 17.0, "resistivity_times_mean_free_path_along_worst_axis_1e-16_ohm_m2": 22.6}, "structure": {"origin_choice": 2, "cell": {"a": 3.521, "c": 9.356}, "sites": [["Sc", "2c", 0.25, 0.25, 0.2419], ["Ta", "2c", 0.25, 0.25, 0.5632], ["Ag", "2c", 0.25, 0.25, 0.9174]], "relaxed_in": "r²SCAN", "starting_structure": "a calculated one from the Alexandria database"}, "ground_state": {"method": "r²SCAN", "program": "dft", "energy_above_hull_meV_per_atom": 94, "magnetic_order": "none"}, "notes_on_the_results": {"notes": ["The plasma frequency is 3.62 eV in the ab plane and 3.49 along c, with a root mean square of 3.58. On their own k-mesh, these sums have 0.53 states per eV and atom at the Fermi level.", "The resistivity times λ is 17.0 × 10⁻¹⁶ Ω m² in the ab plane and 22.6 along c, with a harmonic mean of 18.5."]}, "run_times": {"this_property": ["r²SCAN single point with band energies, 2 runs (6 atoms, 384 k-points): 13 s (bands at 72 k-points) and 13 s (bands at 168 k-points) on 4 vCPUs.", "r²SCAN single point with band energies (6 atoms, 384 k-points, bands at 320 k-points): 7 s on 16 vCPUs (AMD EPYC).", "BoltzTraP2, band interpolation and Boltzmann transport, 2 runs (6 atoms, 6 bands): 5 s (72 irreducible k-points) and 5 s (168 irreducible k-points) on 4 vCPUs (AMD EPYC).", "Together these used 4.3 vCPU-minutes."]}}